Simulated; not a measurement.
{"formula": "Y3PtGa3Si2", "space_group": "P-62m", "property": "relaxed structure and formation energy", "method": {"name": "r²SCAN", "program": "dft", "known_error": "On alloys and other crystals with few anions or none in our tests, it missed measured formation enthalpies by 0.05 eV per atom and volumes by 1.5% on average. Its competing phases and elements may have used any of our builds. Put on one zero, their energies agreed within 0.13 meV per atom in nine of ten, but about one magnetic run in fifty ended in another state."}, "notes": ["A learned potential took the relaxation's first steps, and DFT finished it. No distortion of lower symmetry was looked for, except any that an order of spins or orbitals brings, so the crystal may be unstable against one.", "The values with spin–orbit coupling rest on a further run, with no atom moved. All the others leave it out.", "The hull is built from a list of measured and predicted phases of these elements, in the same method. Most of those were relaxed by a learned potential and then loosely by DFT, which in a few left the potential's cell as it was.", "In our tests the cohesive energies of 22 transition metals missed by 0.4 eV per atom on average, and a compound carries its elements' errors in proportion.", "The states at the Fermi level are averaged over about 0.1 eV.", "The formation energy is relative to hcp Y (ferromagnetic in r²SCAN, unlike the real metal; the moments lower that metal by about 40 meV per Y atom), fcc Pt, α-Ga and diamond Si.", "Our list of phases has no other structure of this formula, so none was compared."], "structure": {"cell": {"a": 6.904, "c": 4.205}, "sites": [["Y", "3f", 0.4158, 0, 0], ["Pt", "1a", 0, 0, 0], ["Ga", "3g", 0.76, 0, 0.5], ["Si", "2d", "1/3", "2/3", 0.5]], "relaxed_in": "r²SCAN", "before_relaxation": {"source": "a calculated one from the Alexandria database", "space_group": "P-62m", "cell": {"a": 6.951, "c": 4.214}, "sites": [["Y", "3f", 0.4167, 0, 0], ["Pt", "1a", 0, 0, 0], ["Ga", "3g", 0.7588, 0, 0.5], ["Si", "2d", "1/3", "2/3", 0.5]]}}, "values": {"formation_energy_eV_per_atom": -0.863, "energy_above_hull_meV_per_atom": 102, "cohesive_energy_eV_per_atom": 4.85, "band_gap_eV": 0.0, "states_at_fermi_level_per_eV_per_atom": 0.41, "unenhanced_sommerfeld_coefficient_mJ_per_K2_per_mol_of_atoms": 0.96, "density_g_per_cm3": 6.96, "volume_Å3_per_atom": 19.28, "magnetic_order": "none", "formation_energy_with_spin_orbit_eV_per_atom": -0.859, "band_gap_with_spin_orbit_eV": 0.0, "states_at_fermi_level_with_spin_orbit_per_eV_per_atom": 0.42, "dimensions_of_bonding": 3, "is_polar": false, "nearest_neighbours_Å": {"Ga–Si": 2.68, "Pt–Ga": 2.68, "Y–Pt": 2.87}, "neighbours": {"Y": "1 Pt at 2.87 Å, 4 Si at 2.95 Å, 6 Ga (2 at 3.17 and 4 at 3.26 Å) and 4 Y at 3.60 Å", "Pt": "6 Ga at 2.68 Å and 3 Y at 2.87 Å", "Ga": "2 Pt at 2.68 Å, 2 Si at 2.68 Å, 2 Ga at 2.87 Å and 6 Y (2 at 3.17 and 4 at 3.26 Å)", "Si": "3 Ga at 2.68 Å and 6 Y at 2.95 Å"}, "shortest_distances_of_other_pairs_Å": {"Si–Si": 3.99}, "lowest_mixture_of_other_formulas": [{"formula": "YGa2", "space_group": "P6/mmm", "share_of_atoms": 0.5, "formation_energy_eV_per_atom": -0.773, "structure_is_from": "the Materials Project"}, {"formula": "Y2PtSi3", "space_group": "P6/mmm", "share_of_atoms": 0.333, "formation_energy_eV_per_atom": -1.089, "structure_is_by_analogy": true}, {"formula": "YPtSi", "space_group": "Pmmn", "share_of_atoms": 0.167, "formation_energy_eV_per_atom": -1.292, "structure_is_by_analogy": true}], "energy_above_that_mixture_meV_per_atom": 102}, "notes_on_the_results": {"notes": ["No lower state came from starting with parallel spins."]}, "run_times": {"relaxation_and_ground_state": ["The learned potential PET-MAD, first guess at the structure, which DFT may not use (9 atoms): 15 s on 4 vCPUs (AMD EPYC).", "r²SCAN single point, 5 runs (9 atoms): from 7 s (225 k-points, light settings) to 17 s (225 k-points, spin-polarised, light settings) on 4 vCPUs (AMD EPYC), summing to 66 s.", "r²SCAN relaxation (9 atoms, 324 k-points, 5 steps): 18 s on 4 vCPUs (AMD EPYC).", "r²SCAN single point with band energies (9 atoms, 360 k-points, bands at 134 k-points): 11 s on 16 vCPUs (AMD EPYC).", "r²SCAN single point with density of states (9 atoms, 175 k-points, 1,400-point k-mesh for the density of states): 15 s on 4 vCPUs (AMD EPYC).", "r²SCAN+SOC single point with density of states (9 atoms, 175 k-points, 1,400-point k-mesh for the density of states): 19 s on 16 vCPUs (AMD EPYC).", "Together these used 16 vCPU-minutes."]}}